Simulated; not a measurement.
{"formula": "V4OF11", "space_group": "C2", "property": "Bader charges", "method": {"name": "r²SCAN+U (U = 1 eV on V), with Bader's analysis of the density", "program": "our DFT code", "known_error": "In our tests on over 100 crystals, our DFT code's and VASP's mean charges of an element differed by 0.01 e in the median, and by about 0.3 e at most, in perchlorates, where our DFT code's match a calculation with all the electrons."}, "notes": ["Sites are numbered by element in the order of the structure's list, and are given only where an element's atoms differ by 0.05 e or more.", "A Bader charge is not an oxidation state: in a salt it's usually smaller, and in an alloy it also counts how the atoms share the space.", "Our own script averages the atoms' charges, and gives any maximum of the density on a bond between two like atoms of a non-metal or metalloid to those atoms.", "The remaining notes are on the crystal's structure and ground state.", "In our tests on five chlorides and bromides, the gap in r²SCAN with a U was up to 1.5 eV too narrow. We have tested no fluoride, whose gap may be several eV too narrow.", "r²SCAN+U can choose the wrong magnetic order, or give one to a crystal that really has none."], "caution": "The crystal's structure or ground state is in some doubt; see the notes after the results.", "structure": {"cell": {"a": 9.373, "b": 5.129, "c": 17.105, "beta": 103.19}, "sites": [["V", "4c", 0.0466, 0, 0.1831], ["V", "4c", 0.066, 0.4912, 0.6879], ["V", "4c", 0.189, 0.9889, 0.5627], ["V", "4c", 0.1915, 0.4892, 0.0643], ["O", "4c", 0.1163, 0.0726, 0.872], ["F", "2a", 0, 0.3806, 0], ["F", "2b", 0, 0.877, 0.5], ["F", "4c", 0.0171, 0.6753, 0.777], ["F", "4c", 0.03, 0.177, 0.2791], ["F", "4c", 0.1022, 0.3063, 0.5977], ["F", "4c", 0.1051, 0.7955, 0.0986], ["F", "4c", 0.1211, 0.6027, 0.3763], ["F", "4c", 0.1534, 0.2959, 0.1537], ["F", "4c", 0.1542, 0.81, 0.6545], ["F", "4c", 0.222, 0.1731, 0.4711], ["F", "4c", 0.2258, 0.678, 0.9736], ["F", "4c", 0.2475, 0.8919, 0.2468]], "relaxed_in": "r²SCAN+U (U = 1 eV on V)", "starting_structure": "a calculated one from the Materials Project"}, "values": {"mean_charges_e": {"V": 2.2, "O": -0.91, "F": -0.72}, "charges_of_unlike_sites_e": {"V1": 2.29, "V2": 2.17, "V3": 2.16, "V4": 2.19}, "mean_basin_volumes_Å3": {"V": 7.5, "O": 14.9, "F": 14.1}}, "ground_state": {"method": "r²SCAN+U", "program": "our DFT code", "energy_above_hull_meV_per_atom": 2, "magnetic_order": "ferrimagnetic", "kind_of_order_is_decided_in_this_method": false}, "notes_on_the_results": {"notes": ["The remaining notes are on the crystal's structure and ground state.", "The magnetic order is undecided, since the lowest states are too close to rank with confidence.", "The gap depends on the order: in r²SCAN+U and on the same k-points, another state, with opposed spins and no net moment, has a gap that is 0.18 eV wider."]}, "run_times": {"this_property": ["Our DFT code, r²SCAN+U single point with Bader charges (32 atoms, 120 k-points, spin-polarised): 3.4 min on 16 vCPUs (AMD EPYC)."]}}